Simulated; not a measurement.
{"subject": "A step of wet etching: the Si–Ge bond of SiH(GeH₃)(SiH₃)–GeH₃, attacked in water by F⁻, with 3 further water molecules", "context": "The cluster is a free molecule that stands for one site of SiGe, with no lattice to hold it. The etchant is met in ammonium fluoride and buffered HF. Clusters and etchants are crossed systematically, so this needn't be a workable etch, and one step's rate isn't a film's etch rate.", "cluster_smiles": "[SiH3][SiH:1]([GeH3])[GeH3:2]", "etchant_smiles": "[F-:3]", "numbered_atoms": "1 is the centre, 2 leaves it, and 3 or an atom like it attacks. Protons on N, O, S and halogens are free to move, so the names are of the starting forms.", "total_charge": -1, "method": {"search": "A learned potential (OrbMol-v2), with a correction for the solvent that we fitted to DFT, searched at random for the complexes, intermediates and saddles, with protons passing directly or by way of the other molecules. It kept only paths on which the named etchant breaks the named bond, though a water may bind the centre too, and which leave the cluster's other bonds whole. So an attack by another of the molecules, on another bond or on a capping group may be faster. Most of that search ran on a quicker network that we taught to copy the potential, which then refined the lowest. All structures are closed shells, so no path by way of radicals, or of the solid's own electrons and holes, was searched.", "structures_and_vibrations": "B3LYP-D4 in PySCF, in a C-PCM continuum of water with SMD's radii (but at least 2 Å for metals), then converged the lowest candidates, followed each saddle downhill to both its ends by relaxations in short steps, and gave the vibrations, by differences of its forces. Its basis is def2-SVP on H to F, and def2-TZVP on heavier atoms without the main groups' f functions, with diffuse functions on N, chalcogens and halogens. Every structure, vibration and energy here is from DFT or beyond. ", "energies": "Final energies are single points by PySCF, in the def2-TZVPD basis with density fitting, in SMD's continuum of water at 25 °C, with SMD18's radii for Br and I and at least 2 Å for each metal. Elements past Kr have def2's scalar-relativistic core potentials, and there is no other relativity, no spin–orbit coupling and no counterpoise correction. The second continuum is C-PCM, with 1.2 times the van der Waals radii (1.32 Å for H, and at least 2.4 Å for metals) and no surface tensions. The values in a vacuum are on the same structures. There most ions with two or more negative charges don't bind their last electrons, which only the basis holds in. CCSD(T) is a composite estimate of its basis limit in a vacuum, with ωB97M-V's solvation energy added: Hartree–Fock in quadruple zeta, MP2's correlation extrapolated from triple and quadruple zeta (both by PySCF), and Psi4's DLPNO-CCSD(T) less its local MP2 in triple zeta, with its normal cut-offs, but for a tight one on pairs and looser ones on triples. The bases are jun-cc-pV(n+d)Z for H, B to F and Al to Cl, cc-pwCVnZ for the d block, and aug-cc-pwCVnZ less its highest diffuse shell for the heavier p block, with core potentials from Cu on. The d block's outer cores and the heavier p block's d shells are correlated, and other cores are frozen. On 14 small reactions of ours, the local approximation was 0.014 eV (0.6% of their mean size) from canonical CCSD(T) on average, and at most 0.04 eV (3%), and bound every complex a little too weakly.", "charges_and_bond_orders": "Charges, Wiberg's bond orders (both in intrinsic atomic orbitals) and frontier levels are ωB97M-V's in SMD. Atoms are numbered by their lines in that point's own structure, and angles are in degrees.", "free_energies": "A free energy adds to each method's energy the zero-point and thermal terms of a rigid rotor and harmonic oscillator, with Grimme's free-rotor entropy for soft modes, at 1 mol/L. Each state is the lowest arrangement that was found for it, with no symmetry number or entropy of conformers, so values are for one bond. Changes of conformer and of hydrogen bonds, the moves of protons away from an intermediate's centre or within the reactants' and products' complexes, and a metal's uptake of water are all taken to be fast.", "barriers_and_rates": "The barrier is the largest rise in free energy along the path, from the separate reactants, their complex, or any intermediate that is reached before that rise's top. B3LYP-D4, with estimated thermal terms, judges which minima off the path are so reached. But where such a minimum seemed deep enough to raise the barrier, and its way in lay within about 30 kJ/mol of that top, ωB97M-V at 25 °C settles it for all methods. Every method's barrier is along the path that is lowest by ωB97M-V, which needn't be its own lowest. Rates are Eyring's, with no tunnelling or recrossing. The continuum is that of pure water at 25 °C at every temperature, which is a rough stand-in for a hot or concentrated bath, and its own entropy is counted in the energy. Bringing molecules together costs a gas's entropy here, so a barrier from the separate reactants probably grows too fast with temperature, by roughly 15 kJ/mol in 100 K, and these rates give no reliable activation energy."}, "known_errors": "These calculations missed their check against measurements, in every method. On 31 measured rates of molecules in water, ωB97M-V's barriers are 13 kJ/mol (17%) off on average, which is over a hundredfold in rate. It orders 49 of 53 clearly different pairs of molecules' rates rightly, but its differences are about as far off as the measured ones are large. Against 19 etch rates of Si, Ge and their compounds, each taken as one site's barrier, it's 27 kJ/mol (30%) off, and orders only 16 of 21 clear pairs rightly, so it doesn't predict selectivities. Its 22 activation energies are 30 kJ/mol (51%) too low on average. No molecule tested an oxidation, fluoride's attack on Si, or any bond of Si or Ge but Si–O, and nothing tested HfO₂, ZrO₂, a low-k film or any III–V compound but AlN. For bonds of Ge, ωB97M-V rightly makes SiGe slower than Si in TMAH, but with a barrier 40 kJ/mol (46%) too high. That of Ge in H₂O₂ is 57 (83%) too high, which wrongly makes it slower than Si there, though it really etches far faster. In our own tests, three new searches in place of the one, with an earlier and less thorough way of following them up, moved 102 barriers by 4 kJ/mol (6%) on average, 13 of them by over 10, and by at most 26. Converging and vibrating the structures again in a triple-zeta basis on every atom moved 21 smaller cases' barriers by 1.2 kJ/mol (1.4%) on average, and by at most 4. The forces leave out the grid's response. Adding it, on a finer grid, moved 34 structures' free energies by 0.3 kJ/mol on average (0.4% of a typical barrier), and by at most 3.", "separate_reactants": {"about": "The zero of every level is the cluster alone at 1 mol/L, and the etchant together with its waters at 1 mol/L, each in the continuum.", "cluster": {"centre": "Si2", "centre's_charge": 0.09, "centre's_neighbours": [{"atoms": "Si2–Ge4", "group": "GeH₃, which leaves", "length_ang": 2.392, "bond_order": 0.99, "charge": 0.25}, {"atoms": "Si2–Si1", "group": "SiH₃", "length_ang": 2.343, "bond_order": 1.0, "charge": 0.41, "angle_from_the_leaving_atom": 110}, {"atoms": "Si2–Ge3", "group": "GeH₃", "length_ang": 2.392, "bond_order": 0.99, "charge": 0.25, "angle_from_the_leaving_atom": 110}, {"atoms": "Si2–H8", "group": "H", "length_ang": 1.49, "bond_order": 0.96, "charge": -0.1, "angle_from_the_leaving_atom": 109}], "highest_filled_eV": -9.526, "lowest_empty_eV": 1.182}, "etchant_with_its_waters": {"molecules": "F⁻ + 3 H₂O", "highest_filled_eV": -11.043, "imaginary_modes_counted_as_real_per_cm": ["44i"]}}, "mechanism": "associative: the centre takes a new group, and the bond breaks afterwards", "lowest_path_found": [{"point": "the reactants' complex", "molecules": "Ge₂Si₂H₁₀ + F⁻ + 3 H₂O", "free_energy_at_25_C_kJ_per_mol": {"ωB97M-V": 34.9, "PBE0-D3(BJ)": 35.4, "r²SCAN-D4": 34.2, "LC-ωPBE-D3(BJ)": 35.0, "ωB97M-V in C-PCM": 45.1}, "energy_without_thermal_terms_by_ωB97M-V_kJ_per_mol": -24.0, "centre": "Si2", "centre's_charge": 0.08, "centre's_neighbours": [{"atoms": "Si2–Ge4", "group": "GeH₃, which leaves", "length_ang": 2.391, "bond_order": 0.99, "charge": 0.24}, {"atoms": "Si2–Si1", "group": "SiH₃", "length_ang": 2.343, "bond_order": 1.0, "charge": 0.41, "angle_from_the_leaving_atom": 109}, {"atoms": "Si2–Ge3", "group": "GeH₃", "length_ang": 2.391, "bond_order": 0.99, "charge": 0.25, "angle_from_the_leaving_atom": 109}, {"atoms": "Si2–H12", "group": "H", "length_ang": 1.486, "bond_order": 0.96, "charge": -0.1, "angle_from_the_leaving_atom": 110}], "imaginary_modes_counted_as_real_per_cm": ["10i"]}, {"point": "saddle 1", "what": "Between the two ends of its descents, Si2–F5 forms.", "unstable_mode_per_cm": "41i", "that_mode_mostly_changes": ["Si2–F5"], "free_energy_at_25_C_kJ_per_mol": {"ωB97M-V": 56.4, "PBE0-D3(BJ)": 63.6, "r²SCAN-D4": 56.8, "LC-ωPBE-D3(BJ)": 69.8, "ωB97M-V in C-PCM": 47.7}, "energy_without_thermal_terms_by_ωB97M-V_kJ_per_mol": -9.7, "centre": "Si2", "centre's_charge": 0.35, "centre's_neighbours": [{"atoms": "Si2–Ge4", "group": "GeH₃, which leaves", "length_ang": 2.499, "bond_order": 0.81, "charge": 0.05}, {"atoms": "Si2–Si1", "group": "SiH₃", "length_ang": 2.339, "bond_order": 0.98, "charge": 0.37, "angle_from_the_leaving_atom": 93}, {"atoms": "Si2–Ge3", "group": "GeH₃", "length_ang": 2.39, "bond_order": 0.97, "charge": 0.21, "angle_from_the_leaving_atom": 94}, {"atoms": "Si2–F5", "group": "F", "length_ang": 2.043, "bond_order": 0.21, "charge": -0.66, "hydrogen_bonds_accepted": 2, "angle_from_the_leaving_atom": 176}, {"atoms": "Si2–H12", "group": "H", "length_ang": 1.486, "bond_order": 0.92, "charge": -0.13, "angle_from_the_leaving_atom": 93}]}, {"point": "intermediate 1", "what": "an adduct", "molecules": "Ge₂Si₂H₁₀F⁻ + 3 H₂O", "free_energy_at_25_C_kJ_per_mol": {"ωB97M-V": 51.0, "PBE0-D3(BJ)": 57.5, "r²SCAN-D4": 51.2, "LC-ωPBE-D3(BJ)": 65.5, "ωB97M-V in C-PCM": 42.7}, "energy_without_thermal_terms_by_ωB97M-V_kJ_per_mol": -14.5, "centre": "Si2", "centre's_charge": 0.41, "centre's_neighbours": [{"atoms": "Si2–Ge4", "group": "GeH₃, which leaves", "length_ang": 2.393, "bond_order": 0.96, "charge": 0.19}, {"atoms": "Si2–Si1", "group": "SiH₃", "length_ang": 2.339, "bond_order": 0.98, "charge": 0.36, "angle_from_the_leaving_atom": 117}, {"atoms": "Si2–Ge3", "group": "GeH₃", "length_ang": 2.539, "bond_order": 0.76, "charge": 0.01, "angle_from_the_leaving_atom": 91}, {"atoms": "Si2–F5", "group": "F", "length_ang": 1.921, "bond_order": 0.26, "charge": -0.65, "hydrogen_bonds_accepted": 2, "angle_from_the_leaving_atom": 91}, {"atoms": "Si2–H12", "group": "H", "length_ang": 1.488, "bond_order": 0.91, "charge": -0.14, "angle_from_the_leaving_atom": 121}]}, {"point": "held point 1", "what": "No lower saddle was found for this part, in which Si2–Ge4 breaks. In its place this is the structure relaxed with Si2–Ge4 held apart, from which DFT falls to the bonded side when it's let go.", "force_left_on_that_bond_eV_per_ang": 0.13, "free_energy_at_25_C_kJ_per_mol": {"ωB97M-V": 78.8, "PBE0-D3(BJ)": 90.8, "r²SCAN-D4": 86.2, "LC-ωPBE-D3(BJ)": 105.3, "ωB97M-V in C-PCM": 73.7}, "energy_without_thermal_terms_by_ωB97M-V_kJ_per_mol": 20.4, "centre": "Si2", "centre's_charge": 0.74, "centre's_neighbours": [{"atoms": "Si2–Ge4", "group": "GeH₃, which leaves", "length_ang": 3.906, "bond_order": 0.06, "charge": -0.38}, {"atoms": "Si2–Si1", "group": "SiH₃", "length_ang": 2.354, "bond_order": 0.97, "charge": 0.36, "angle_from_the_leaving_atom": 67}, {"atoms": "Si2–Ge3", "group": "GeH₃", "length_ang": 2.395, "bond_order": 0.97, "charge": 0.2, "angle_from_the_leaving_atom": 73}, {"atoms": "Si2–F5", "group": "F", "length_ang": 1.659, "bond_order": 0.57, "charge": -0.61, "hydrogen_bonds_accepted": 0, "angle_from_the_leaving_atom": 170}, {"atoms": "Si2–H12", "group": "H", "length_ang": 1.483, "bond_order": 0.92, "charge": -0.15, "angle_from_the_leaving_atom": 86}], "other_imaginary_modes_counted_as_real_per_cm": ["18i"]}, {"point": "intermediate 2", "what": "an intermediate with the bond broken and a new group on the centre", "molecules": "GeSi₂H₇F + GeH₃⁻ + 3 H₂O", "free_energy_at_25_C_kJ_per_mol": {"ωB97M-V": 72.6, "PBE0-D3(BJ)": 82.9, "r²SCAN-D4": 78.0, "LC-ωPBE-D3(BJ)": 100.8, "ωB97M-V in C-PCM": 68.5}, "energy_without_thermal_terms_by_ωB97M-V_kJ_per_mol": 14.8, "centre": "Si2", "centre's_charge": 0.68, "centre's_neighbours": [{"atoms": "Si2–Ge4", "group": "GeH₃, which leaves", "length_ang": 3.576, "bond_order": 0.08, "charge": -0.29}, {"atoms": "Si2–Si1", "group": "SiH₃", "length_ang": 2.344, "bond_order": 0.97, "charge": 0.39, "angle_from_the_leaving_atom": 87}, {"atoms": "Si2–Ge3", "group": "GeH₃", "length_ang": 2.392, "bond_order": 0.97, "charge": 0.2, "angle_from_the_leaving_atom": 80}, {"atoms": "Si2–F5", "group": "F", "length_ang": 1.692, "bond_order": 0.51, "charge": -0.61, "hydrogen_bonds_accepted": 1, "angle_from_the_leaving_atom": 166}, {"atoms": "Si2–H12", "group": "H", "length_ang": 1.479, "bond_order": 0.92, "charge": -0.14, "angle_from_the_leaving_atom": 67}], "imaginary_modes_counted_as_real_per_cm": ["3i"]}, {"point": "saddle 2", "what": "Between the two ends of its descents, Si2–O6 forms and H20 moves from O6 to Ge4.", "unstable_mode_per_cm": "1295i", "that_mode_mostly_changes": ["O6–H20", "Ge4–H20"], "free_energy_at_25_C_kJ_per_mol": {"ωB97M-V": 95.0, "PBE0-D3(BJ)": 104.7, "r²SCAN-D4": 90.9, "LC-ωPBE-D3(BJ)": 114.9, "ωB97M-V in C-PCM": 85.6}, "energy_without_thermal_terms_by_ωB97M-V_kJ_per_mol": 44.5, "centre": "Si2", "centre's_charge": 0.77, "centre's_neighbours": [{"atoms": "Si2–Ge4", "group": "GeH₃, which leaves", "length_ang": 4.322, "bond_order": 0, "charge": -0.11}, {"atoms": "Si2–Si1", "group": "SiH₃", "length_ang": 2.35, "bond_order": 0.96, "charge": 0.34, "angle_from_the_leaving_atom": 75}, {"atoms": "Si2–Ge3", "group": "GeH₃", "length_ang": 2.394, "bond_order": 0.95, "charge": 0.18, "angle_from_the_leaving_atom": 127}, {"atoms": "Si2–F5", "group": "F", "length_ang": 1.742, "bond_order": 0.44, "charge": -0.67, "hydrogen_bonds_accepted": 0, "angle_from_the_leaving_atom": 136}, {"atoms": "Si2–O6", "group": "OH₂", "length_ang": 2.048, "bond_order": 0.33, "charge": -0.77, "hydrogen_bonds_accepted": 1, "angle_from_the_leaving_atom": 41}, {"atoms": "Si2–H12", "group": "H", "length_ang": 1.482, "bond_order": 0.91, "charge": -0.17, "angle_from_the_leaving_atom": 60}], "other_changing_bonds": [{"atoms": "Ge4–H20", "length_ang": 1.851, "bond_order": 0.55}, {"atoms": "O6–H20", "length_ang": 1.25, "bond_order": 0.38}], "other_imaginary_modes_counted_as_real_per_cm": ["36i"]}, {"point": "the products' complex", "molecules": "GeSi₂H₈OF⁻ + GeH₄ + 2 H₂O", "free_energy_at_25_C_kJ_per_mol": {"ωB97M-V": -8.7, "PBE0-D3(BJ)": 15.4, "r²SCAN-D4": -2.1, "LC-ωPBE-D3(BJ)": 13.2, "ωB97M-V in C-PCM": -14.5}, "energy_without_thermal_terms_by_ωB97M-V_kJ_per_mol": -68.2, "centre": "Si2", "centre's_charge": 0.99, "centre's_neighbours": [{"atoms": "Si2–Ge4", "group": "GeH₄, which leaves", "length_ang": 4.466, "bond_order": 0, "charge": 0.38}, {"atoms": "Si2–Si1", "group": "SiH₃", "length_ang": 2.351, "bond_order": 0.93, "charge": 0.28}, {"atoms": "Si2–Ge3", "group": "GeH₃", "length_ang": 2.588, "bond_order": 0.69, "charge": -0.07}, {"atoms": "Si2–F5", "group": "F", "length_ang": 1.775, "bond_order": 0.39, "charge": -0.64, "hydrogen_bonds_accepted": 1}, {"atoms": "Si2–O8", "group": "OH", "length_ang": 1.701, "bond_order": 0.68, "charge": -0.87, "hydrogen_bonds_accepted": 1}, {"atoms": "Si2–H12", "group": "H", "length_ang": 1.491, "bond_order": 0.86, "charge": -0.2}]}], "barrier": {"at_25_C_kJ_per_mol": {"ωB97M-V": 95.0, "PBE0-D3(BJ)": 104.7, "r²SCAN-D4": 90.9, "LC-ωPBE-D3(BJ)": 114.9, "ωB97M-V in C-PCM": 85.6}, "range_over_the_methods_kJ_per_mol": 29.3, "that_range_as_percent_of_ωB97M-V's_barrier": 31, "by_ωB97M-V_it_runs": "from the separate reactants to saddle 2", "its_parts_by_ωB97M-V_kJ_per_mol": {"energy_in_a_vacuum": -44.7, "the_continuum": 89.2, "zero_point_energy": -6.3, "thermal_enthalpy": -1.4, "minus_T_times_entropy": 58.3}, "the_same_rise_by_the_structures'_B3LYP-D4_kJ_per_mol": 115.0}, "rates": [{"celsius": 25, "barrier_by_ωB97M-V_kJ_per_mol": 95.0, "log10_of_the_rate_per_second_with_1_mol_per_L_of_etchant": {"ωB97M-V": -3.9, "PBE0-D3(BJ)": -5.5, "r²SCAN-D4": -3.1, "LC-ωPBE-D3(BJ)": -7.3, "ωB97M-V in C-PCM": -2.2}, "log10_of_the_dilute_rate_constant_from_the_separate_reactants_by_ωB97M-V_L_per_mol_s": -3.9}, {"celsius": 80, "barrier_by_ωB97M-V_kJ_per_mol": 105.6, "log10_of_the_rate_per_second_with_1_mol_per_L_of_etchant": {"ωB97M-V": -2.7, "PBE0-D3(BJ)": -4.2, "r²SCAN-D4": -2.1, "LC-ωPBE-D3(BJ)": -5.7, "ωB97M-V in C-PCM": -1.4}}], "another_path": {"mechanism": "associative: the centre takes a new group, and the bond breaks afterwards", "points": ["the reactants' complex", "saddle 1", "intermediate 1", "held point 1", "intermediate 2", {"point": "held point 2", "what": "No lower saddle was found for this part, in which Si2–O6 forms. In its place this is the structure relaxed with Si2–O6 held apart, from which DFT falls to the bonded side when it's let go.", "force_left_on_that_bond_eV_per_ang": 0.08, "free_energy_at_25_C_kJ_per_mol": {"ωB97M-V": 86.1, "PBE0-D3(BJ)": 101.8, "r²SCAN-D4": 94.1, "LC-ωPBE-D3(BJ)": 116.4, "ωB97M-V in C-PCM": 79.0}, "energy_without_thermal_terms_by_ωB97M-V_kJ_per_mol": 28.9, "centre": "Si2", "centre's_charge": 0.76, "centre's_neighbours": [{"atoms": "Si2–Ge4", "group": "GeH₃, which leaves", "length_ang": 4.416, "bond_order": 0, "charge": -0.4}, {"atoms": "Si2–Si1", "group": "SiH₃", "length_ang": 2.352, "bond_order": 0.97, "charge": 0.35, "angle_from_the_leaving_atom": 62}, {"atoms": "Si2–Ge3", "group": "GeH₃", "length_ang": 2.397, "bond_order": 0.96, "charge": 0.2, "angle_from_the_leaving_atom": 120}, {"atoms": "Si2–F5", "group": "F", "length_ang": 1.655, "bond_order": 0.58, "charge": -0.6, "hydrogen_bonds_accepted": 0, "angle_from_the_leaving_atom": 133}, {"atoms": "Si2–O6", "group": "OH₂", "length_ang": 3.367, "bond_order": 0, "charge": -0.84, "hydrogen_bonds_accepted": 0, "angle_from_the_leaving_atom": 50}, {"atoms": "Si2–H12", "group": "H", "length_ang": 1.482, "bond_order": 0.92, "charge": -0.14, "angle_from_the_leaving_atom": 55}], "other_imaginary_modes_counted_as_real_per_cm": ["18i"]}, {"point": "intermediate 3", "what": "an intermediate with the bond broken and a new group on the centre", "molecules": "GeSi₂H₉OF + GeH₃⁻ + 2 H₂O", "free_energy_at_25_C_kJ_per_mol": {"ωB97M-V": 79.2, "PBE0-D3(BJ)": 95.6, "r²SCAN-D4": 87.3, "LC-ωPBE-D3(BJ)": 110.2, "ωB97M-V in C-PCM": 71.6}, "energy_without_thermal_terms_by_ωB97M-V_kJ_per_mol": 15.4, "centre": "Si2", "centre's_charge": 0.76, "centre's_neighbours": [{"atoms": "Si2–Ge4", "group": "GeH₃, which leaves", "length_ang": 4.759, "bond_order": 0, "charge": -0.4}, {"atoms": "Si2–Si1", "group": "SiH₃", "length_ang": 2.342, "bond_order": 0.97, "charge": 0.38, "angle_from_the_leaving_atom": 119}, {"atoms": "Si2–Ge3", "group": "GeH₃", "length_ang": 2.392, "bond_order": 0.96, "charge": 0.2, "angle_from_the_leaving_atom": 71}, {"atoms": "Si2–F5", "group": "F", "length_ang": 1.687, "bond_order": 0.52, "charge": -0.64, "hydrogen_bonds_accepted": 0, "angle_from_the_leaving_atom": 137}, {"atoms": "Si2–O6", "group": "OH₂", "length_ang": 2.434, "bond_order": 0.17, "charge": -0.77, "hydrogen_bonds_accepted": 0, "angle_from_the_leaving_atom": 42}, {"atoms": "Si2–H12", "group": "H", "length_ang": 1.479, "bond_order": 0.92, "charge": -0.15, "angle_from_the_leaving_atom": 53}]}, {"point": "saddle 3", "what": "Between the two ends of its descents, H20 moves from O6 to Ge4.", "unstable_mode_per_cm": "1361i", "that_mode_mostly_changes": ["O6–H20", "Ge4–H20"], "free_energy_at_25_C_kJ_per_mol": {"ωB97M-V": 95.2, "PBE0-D3(BJ)": 106.8, "r²SCAN-D4": 91.0, "LC-ωPBE-D3(BJ)": 114.7, "ωB97M-V in C-PCM": 83.4}, "energy_without_thermal_terms_by_ωB97M-V_kJ_per_mol": 44.4, "centre": "Si2", "centre's_charge": 0.8, "centre's_neighbours": [{"atoms": "Si2–Ge4", "group": "GeH₃, which leaves", "length_ang": 4.179, "bond_order": 0, "charge": -0.12}, {"atoms": "Si2–Si1", "group": "SiH₃", "length_ang": 2.352, "bond_order": 0.95, "charge": 0.33, "angle_from_the_leaving_atom": 136}, {"atoms": "Si2–Ge3", "group": "GeH₃", "length_ang": 2.403, "bond_order": 0.93, "charge": 0.15, "angle_from_the_leaving_atom": 74}, {"atoms": "Si2–F5", "group": "F", "length_ang": 1.798, "bond_order": 0.39, "charge": -0.69, "hydrogen_bonds_accepted": 0, "angle_from_the_leaving_atom": 136}, {"atoms": "Si2–O6", "group": "OH₂", "length_ang": 1.889, "bond_order": 0.44, "charge": -0.82, "hydrogen_bonds_accepted": 0, "angle_from_the_leaving_atom": 44}, {"atoms": "Si2–H12", "group": "H", "length_ang": 1.486, "bond_order": 0.9, "charge": -0.17, "angle_from_the_leaving_atom": 66}], "other_changing_bonds": [{"atoms": "Ge4–H20", "length_ang": 1.838, "bond_order": 0.56}, {"atoms": "O6–H20", "length_ang": 1.265, "bond_order": 0.37}], "other_imaginary_modes_counted_as_real_per_cm": ["49i", "38i"]}, "the products' complex"], "barrier_at_25_C_kJ_per_mol": {"ωB97M-V": 95.2, "PBE0-D3(BJ)": 106.8, "r²SCAN-D4": 94.1, "LC-ωPBE-D3(BJ)": 116.4, "ωB97M-V in C-PCM": 83.4}}, "net_reaction": {"about": "That bond's reaction with the neutral reagent, between separate molecules in the continuum with no explicit water, each at 1 mol/L but for water, which is pure. Against eight measured equilibria, ωB97M-V's net reactions are 28 kJ/mol (109%) too favourable for the four in which HF replaces a borate's OH, and 6 (47%) off on average for the rest. Against the NBS tables (Wagman et al., J. Phys. Chem. Ref. Data 11, Suppl. 2, 1982), ωB97M-V in SMD hydrates a lone HF 14 kJ/mol (43%) too weakly, and a water 4 kJ/mol (16%) too strongly, which by itself makes the side with HF too high.", "smiles": "F + [SiH3][SiH]([GeH3])[GeH3] >> F[SiH]([SiH3])[GeH3] + [GeH4]", "free_energy_at_25_C_kJ_per_mol": {"ωB97M-V": -79.8, "PBE0-D3(BJ)": -60.2, "r²SCAN-D4": -75.8, "LC-ωPBE-D3(BJ)": -68.8, "CCSD(T)": -73.3, "ωB97M-V in C-PCM": -80.3}, "energy_without_thermal_terms_by_ωB97M-V_kJ_per_mol": -69.5}, "starts_in_the_search": 8851, "series": ["SiH–GeH₃, with SiH₃ or GeH₃ on the centre, in which what changes is the number of GeH₃ groups on the centre", "SiH(GeH₃)(SiH₃)–GeH₃ with each etchant"], "structures_ang": {"the separate cluster": ["Si -1.937 -0.608 0.933", "Si -0.317 0.484 -0.358", "Ge 1.332 1.467 1.070", "Ge 0.727 -1.076 -1.842", "H -2.601 0.336 1.872", "H -1.293 -1.685 1.732", "H -2.983 -1.226 0.074", "H -0.971 1.559 -1.157", "H 0.694 2.475 2.049", "H 2.033 0.369 1.898", "H 2.407 2.207 0.246", "H 1.813 -0.384 -2.692", "H 1.397 -2.203 -1.029", "H -0.302 -1.716 -2.797"], "the reactants' complex": ["Si 0.231 -3.272 0.757", "Si 0.760 -1.142 -0.063", "Ge 2.483 -1.287 -1.714", "Ge -1.188 -0.179 -1.061", "F -0.405 2.626 1.594", "O -1.314 0.538 2.833", "O 1.474 2.657 -0.198", "O -2.404 3.391 0.125", "H 1.416 -3.918 1.382", "H -0.238 -4.139 -0.357", "H -0.850 -3.197 1.776", "H 1.238 -0.295 1.061", "H 2.026 -2.184 -2.884", "H 2.814 0.109 -2.282", "H 3.778 -1.889 -1.127", "H -2.351 -0.063 -0.053", "H -1.657 -1.080 -2.224", "H -0.901 1.224 -1.635", "H -0.954 1.331 2.344", "H -1.776 0.026 2.153", "H -1.637 3.097 0.693", "H 0.752 2.624 0.490", "H -2.382 2.789 -0.634", "H 1.085 2.234 -0.977"], "saddle 1": ["Si -0.665 1.065 1.439", "Si 1.110 -0.199 0.591", "Ge 2.232 0.595 -1.366", "Ge 2.765 0.819 2.163", "F -0.220 -1.142 -0.641", "O -3.928 -0.730 -1.383", "O -2.373 -2.231 0.440", "O -1.524 0.367 -2.384", "H -0.982 0.626 2.829", "H -1.932 1.016 0.661", "H -0.247 2.493 1.525", "H 1.358 -1.577 1.087", "H 3.758 0.351 -1.270", "H 1.754 -0.025 -2.699", "H 2.046 2.127 -1.479", "H 4.154 0.103 2.170", "H 3.133 2.314 1.901", "H 2.353 0.815 3.671", "H -3.165 -0.297 -1.824", "H -3.495 -1.309 -0.718", "H -1.528 -1.888 0.053", "H -2.355 -3.186 0.281", "H -1.265 0.089 -3.275", "H -0.983 -0.194 -1.773"], "intermediate 1": ["Si 0.230 2.408 1.315", "Si 1.100 0.331 0.683", "Ge 3.288 1.423 0.000", "Ge 0.695 -0.400 -1.560", "F -0.479 -0.577 1.292", "O -2.903 -0.045 0.289", "O -0.911 -3.212 0.654", "O -3.238 -2.541 -0.834", "H 0.206 3.301 0.123", "H -1.148 2.392 1.882", "H 1.111 3.063 2.324", "H 1.837 -0.533 1.644", "H 4.163 1.938 1.194", "H 4.283 0.481 -0.758", "H 3.235 2.674 -0.941", "H 1.687 -1.519 -1.965", "H -0.727 -0.939 -1.845", "H 0.941 0.769 -2.545", "H -2.792 0.657 -0.369", "H -2.001 -0.183 0.665", "H -1.716 -3.093 0.105", "H -0.687 -2.296 0.923", "H -3.002 -2.488 -1.772", "H -3.172 -1.610 -0.505"], "held point 1": ["Si -0.063 -1.225 -2.819", "Si -0.497 0.863 -1.823", "Ge -2.340 0.979 -0.297", "Ge 0.002 -1.978 0.810", "F -0.894 1.887 -3.066", "O 1.469 2.182 1.682", "O 0.149 0.632 3.595", "O 2.667 0.073 0.369", "H -0.982 -2.280 -2.325", "H 1.345 -1.650 -2.619", "H -0.289 -1.083 -4.288", "H 0.724 1.469 -1.237", "H -1.877 0.966 1.170", "H -3.104 2.298 -0.553", "H -3.320 -0.189 -0.520", "H -0.011 -1.916 2.416", "H -1.560 -2.260 0.678", "H 0.435 -3.516 0.737", "H 1.928 1.477 1.161", "H 0.820 2.555 1.067", "H 0.596 1.192 2.919", "H 0.078 -0.242 3.170", "H 1.865 -0.511 0.332", "H 2.859 0.276 -0.560"], "intermediate 2": ["Si -1.783 -2.452 -1.289", "Si -0.952 -0.342 -0.694", "Ge 1.166 0.241 -1.640", "Ge 1.232 -2.076 1.546", "F -2.005 0.750 -1.443", "O -1.422 3.464 -0.569", "O 0.828 1.057 2.893", "O 0.880 2.971 0.905", "H -2.268 -3.189 -0.093", "H -2.921 -2.340 -2.247", "H -0.713 -3.251 -1.941", "H -1.152 0.046 0.719", "H 1.684 -0.919 -2.517", "H 2.224 0.525 -0.555", "H 1.046 1.497 -2.532", "H 0.456 -3.451 1.823", "H 2.346 -2.756 0.618", "H 0.287 -1.738 0.251", "H -0.615 3.252 -0.045", "H -1.712 2.608 -0.927", "H 1.017 0.138 2.575", "H -0.069 1.000 3.260", "H 0.846 2.258 1.589", "H 1.600 2.707 0.312"], "saddle 2": ["Si 1.437 -2.352 -1.062", "Si 1.518 -0.413 0.263", "Ge 2.642 1.531 -0.565", "Ge -2.683 -1.362 -0.088", "F 2.856 -0.971 1.231", "O -0.135 0.283 -0.725", "O -2.214 1.367 2.584", "O -0.918 2.619 0.456", "H 2.779 -2.986 -1.200", "H 0.533 -3.374 -0.462", "H 0.929 -2.073 -2.434", "H 0.620 -0.281 1.434", "H 4.180 1.460 -0.396", "H 2.174 2.816 0.163", "H 2.361 1.758 -2.070", "H -3.268 -1.115 1.362", "H -2.604 -2.936 -0.066", "H -3.999 -1.165 -0.932", "H -0.063 0.348 -1.693", "H -1.167 -0.389 -0.514", "H -2.523 0.537 2.186", "H -1.744 1.827 1.849", "H -0.618 1.811 -0.031", "H -0.094 3.062 0.711"], "the products' complex": ["Si -0.650 -1.649 -1.238", "Si -1.034 0.669 -1.148", "Ge -3.178 0.210 0.227", "Ge 1.314 -0.990 2.270", "F 0.400 1.045 -2.125", "O 2.966 0.394 -1.557", "O 2.295 2.234 0.534", "O -0.393 1.685 0.057", "H 0.657 -2.096 -1.805", "H -0.782 -2.283 0.104", "H -1.718 -2.253 -2.090", "H -1.906 1.259 -2.204", "H -4.106 1.454 0.476", "H -3.090 -0.401 1.670", "H -4.173 -0.781 -0.473", "H 1.103 -2.429 2.776", "H 1.791 -1.030 0.810", "H 2.380 -0.297 3.137", "H 2.945 -0.479 -1.135", "H 2.033 0.562 -1.816", "H -0.011 -0.218 2.365", "H 1.335 2.069 0.396", "H -0.887 1.693 0.888", "H 2.711 1.632 -0.116"], "held point 2": ["Si 1.297 -1.561 -0.583", "Si 1.876 -0.798 1.565", "Ge 2.767 1.427 1.566", "Ge -2.391 -1.483 0.654", "F 3.095 -1.793 2.075", "O -0.614 1.433 1.156", "O -1.973 0.254 -2.665", "O -0.393 2.221 -1.535", "H 0.516 -2.823 -0.538", "H 0.544 -0.532 -1.335", "H 2.573 -1.829 -1.304", "H 0.809 -0.980 2.577", "H 4.305 1.352 1.702", "H 2.222 2.262 2.741", "H 2.441 2.153 0.247", "H -2.538 -1.749 -0.932", "H -3.972 -1.595 0.910", "H -2.111 -3.027 0.976", "H -0.512 1.727 0.224", "H -1.115 0.584 1.084", "H -2.161 -0.430 -1.989", "H -2.849 0.559 -2.951", "H -0.983 1.556 -1.966", "H -0.831 3.073 -1.680"], "intermediate 3": ["Si 2.589 1.595 1.682", "Si 1.706 -0.565 1.476", "Ge 1.325 -1.372 -0.744", "Ge -2.975 -1.077 0.783", "F 3.004 -1.529 1.959", "O -0.207 0.865 1.005", "O -1.831 0.035 -2.624", "O -0.369 2.073 -1.466", "H 4.064 1.553 1.890", "H 2.329 2.385 0.450", "H 1.990 2.317 2.836", "H 0.706 -0.976 2.486", "H 1.561 -0.256 -1.783", "H -0.113 -1.895 -0.936", "H 2.297 -2.529 -1.080", "H -3.516 -0.892 -0.727", "H -4.453 -1.133 1.400", "H -2.842 -2.667 0.637", "H -0.245 1.319 0.126", "H -1.034 0.312 1.038", "H -1.183 -0.684 -2.704", "H -2.433 -0.272 -1.914", "H -0.886 1.370 -1.931", "H 0.516 2.024 -1.857"], "saddle 3": ["Si 1.758 1.887 1.245", "Si 0.640 -0.174 1.425", "Ge 0.791 -1.757 -0.377", "Ge -3.246 -1.562 0.766", "F 2.154 -0.869 2.105", "O -0.992 0.568 0.831", "O 1.827 1.203 -2.477", "O -0.815 1.563 -1.737", "H 3.077 1.726 0.568", "H 1.014 2.944 0.504", "H 2.052 2.442 2.600", "H -0.085 -0.561 2.663", "H 2.102 -1.556 -1.189", "H -0.359 -1.705 -1.413", "H 0.861 -3.221 0.131", "H -4.151 -1.643 -0.523", "H -4.364 -1.586 1.879", "H -2.761 -3.061 0.842", "H -0.963 0.935 -0.088", "H -1.936 -0.273 0.813", "H 2.177 0.384 -2.090", "H 2.416 1.900 -2.147", "H 0.125 1.433 -2.008", "H -1.324 0.984 -2.324"]}, "run_times": ["search by a learned potential (OrbMol-v2) plus a model of solvation (24 atoms): 626 s on 32 vCPUs (AMD EPYC).", "convergence of saddles, with the descents to their ends, by B3LYP-D4 in C-PCM water, in PySCF, 6 runs (24 atoms): 525 to 1,202 s each on 8 vCPUs (AMD EPYC).", "relaxation of the lowest candidates by B3LYP-D4 in C-PCM water, in PySCF, 5 runs (24 atoms): 329 to 536 s each on 8 vCPUs (AMD EPYC).", "vibrations by B3LYP-D4 in C-PCM water, in PySCF, 11 runs (14 to 24 atoms): 206 to 1,037 s each on 16 vCPUs (AMD EPYC, Intel Xeon).", "def2-TZVPD single points in PySCF, in four functionals in SMD water, and in ωB97M-V also in C-PCM and a vacuum, 17 runs (2 to 24 atoms): 11 to 887 s each on 4 vCPUs (AMD EPYC, Intel Xeon).", "search by a learned potential (OrbMol-v2) plus a model of solvation, 3 runs (10 to 14 atoms): 14 to 170 s each on 16 vCPUs (AMD EPYC, Intel Xeon).", "relaxation of the lowest candidates by B3LYP-D4 in C-PCM water, in PySCF, 5 runs (2 to 14 atoms): 12 to 149 s each on 4 vCPUs (AMD EPYC, Intel Xeon).", "vibrations by B3LYP-D4 in C-PCM water, in PySCF, 4 runs (2 to 11 atoms): 7 to 222 s each on 4 vCPUs (AMD EPYC, Intel Xeon).", "search by a learned potential (OrbMol-v2) plus a model of solvation, 2 runs (2 to 5 atoms): 11 to 15 s each on 4 vCPUs (AMD EPYC)."]}